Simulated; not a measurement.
{"formula": "AlPuO3", "space_group": "Pm-3m", "property": "effective masses", "method": {"name": "r²SCAN without spin–orbit coupling or phonons, as the bare bands' conductivity masses, averaged over each edge's carriers at 300 K", "program": "The DFT code and BoltzTraP2 26.3.1", "known_error": "We have no test on magnets or on bands as narrow as its electrons', whose masses depend strongly on the functional, and whose real carriers often hop as small polarons."}, "notes": ["The distance to the next band is the least at one k-point, among the states within 0.1 eV of the edge.", "The masses are averaged over magnetic domains.", "The moments are held in their order, which a real crystal may have lost at 300 K. Another order, even of nearly the same energy, can halve or double a heavy mass.", "In reality an actinide's 5f bands are much changed by spin–orbit coupling and by correlation, which are left out, so the figures for any edge that is made of them are only a rough guide.", "The remaining notes are on the crystal's structure and ground state.", "A partly filled 5f shell has several states in r²SCAN, and a calculation can end in one that is up to 0.1 eV per atom above the lowest, with another gap and another ranking of the magnetic orders.", "r²SCAN puts the filled 5f levels of plutonium too high and the empty ones too low, so the real gap may be much wider than r²SCAN's, as it was by 1.5 to 2 eV in our tests of three dioxides.", "r²SCAN can choose the wrong magnetic order, or give one to a crystal that really has none."], "caution": "Some of these results are doubtful; see the notes after them.", "values": {"electron_mass_mₑ": 6.0, "electron_density_of_states_mass_mₑ": 9.8, "effective_density_of_conduction_states_at_300_K_per_cm3": 7.7e+20, "distance_to_the_next_conduction_band_of_its_spin_eV": 0.02, "hole_mass_mₑ": 1.1, "hole_density_of_states_mass_mₑ": 1.0, "effective_density_of_valence_states_at_300_K_per_cm3": 2.7e+19, "distance_to_the_next_valence_band_of_its_spin_eV": 0.95}, "structure": {"cell": {"a": 3.745}, "sites": [["Al", "1a", 0, 0, 0], ["Pu", "1b", 0.5, 0.5, 0.5], ["O", "3d", 0.5, 0, 0]], "relaxed_in": "r²SCAN", "starting_structure": "a calculated one from the Open Quantum Materials Database"}, "ground_state": {"method": "r²SCAN", "program": "dft", "energy_above_hull_meV_per_atom": 23, "magnetic_order": "antiferromagnetic"}, "notes_on_the_results": {"notes": ["The gap of these bands, 0.20 eV, is well under HSE06's, 2.64, so their edges may be other states than the real ones, or have other shapes.", "The magnetic cell is twice as large as the crystal's primitive cell. That folds the bands, so the next band can be the same one, brought from another wavevector.", "The remaining notes are on the crystal's structure and ground state.", "The crystal lies 23 meV per atom above another structure of this formula, one built by analogy in space group Pnma.", "The ground state's moments on plutonium are the spins alone, without the orbital moments that spin–orbit coupling brings. The real moments on plutonium, and their order, may be quite different, or they may vanish.", "A distortion to a lower symmetry strains the crystal by up to 1.2%, which is averaged out in the structure that is given."]}, "run_times": {"this_property": ["r²SCAN single point with band energies (10 atoms, 7×7×7 k-mesh, bands at 59 k-points, spin-polarised): 23 s on 4 vCPUs (Intel Xeon).", "r²SCAN single point with band energies, 4 runs (10 atoms, 7×7×7 k-mesh, spin-polarised): from 5 s (bands at 71 k-points) to 17 s (bands at 320 k-points) on 16 vCPUs (Intel Xeon), summing to 48 s.", "BoltzTraP2, band interpolation and Boltzmann transport (10 atoms, 6 bands, 375 irreducible k-points): 9 s on 4 vCPUs (AMD EPYC).", "Together these used 15 vCPU-minutes."]}}